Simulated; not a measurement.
{"formula": "CdF2", "space_group": "Fm-3m", "property": "sound speeds, the Debye temperature, and rough estimates of the thermal conductivity", "method": {"name": "Christoffel's equation for sound, starting from the crystal as relaxed in LAK", "program": "VASP 6.6.1", "run_in": "LAK", "by_quantity": ["Debye temperature, longitudinal speed of sound, transverse speed of sound: LAK, from the elastic constants"], "in_general": "The elastic constants, from strained cells in the ground state's own method, give the speeds and the Debye temperature. Cahill's model gives the conductivity of a glass, and Slack's formula a rough one for the crystal, with no scattering calculated and the anharmonicity guessed from Poisson's ratio. In our test on 51 measured crystals, with r²SCAN's elastic constants, Slack's was typically off by a factor of 2.6, either way. The ground state's own program gives the stresses. Our own scripts fit the elastic constants to them, and apply the published formulas."}, "values": {"longitudinal_sound_speed_of_a_polycrystal_in_km/s": 5.17, "shear_sound_speed_of_a_polycrystal_in_km/s": 2.47, "Debye_mean_of_the_sound_speeds_in_km/s": 2.75, "highest_sound_speed_in_any_direction_in_km/s": 5.58, "lowest_sound_speed_in_any_direction_in_km/s": 2.12, "acoustic_impedance_of_a_polycrystal_in_MRayl": 32.1, "Debye_temperature_from_the_elastic_constants_in_K": 344, "least_lattice_thermal_conductivity_at_300_K_by_Cahill's_model_in_W/(m_K)": 0.89, "lattice_thermal_conductivity_at_300_K_by_Slack's_formula_in_W/(m_K)": 5.0}, "structure": {"cell": {"a": 5.436}, "sites": [["Cd", "4a", 0, 0, 0], ["F", "8c", 0.25, 0.25, 0.25]], "relaxed_in": "LAK", "starting_structure": "a measured one from the Crystallography Open Database"}, "notes_on_the_results": {"notes": ["Sound, from the elastic constants by VASP's LAK: in a polycrystal 5.17 km/s lengthwise and 2.47 in shear, from a bulk modulus of 116 GPa, a shear modulus of 37.9 GPa and a density of 6.22 g/cm³. Its acoustic impedance is 32.1 MRayl.", "The three waves' speeds in km/s are 5.58, 2.12 and 2.12 along a. Over all directions they range from 2.12 to 5.58.", "Debye temperature: 344 K, from a mean speed of 2.75 km/s, which is over the single crystal's directions and weights the slowest waves most.", "Cahill's model gives 0.89 W/(m K) at 300 K for the conductivity that its lattice would have as a glass, which is roughly the least that it could have.", "Slack's formula gives 5 W/(m K) at 300 K, for 3 atoms in the primitive cell and a Grüneisen parameter of 2.15, which is only guessed from Poisson's ratio, 0.35. No scattering of phonons was calculated."]}, "run_times": {"this_calculation": ["The learned potential PET-OMat, finite-difference Hessian to precondition DFT's relaxation, 2 runs (3 atoms): 9 to 10 s each on 4 vCPUs (AMD EPYC).", "VASP, LAK relaxation in a fixed cell for the elastic constants, 2 runs (3 atoms, 432 k-points, 2 steps): 59 to 60 s each on 4 vCPUs (AMD EPYC).", "Together these used 9.2 vCPU-minutes."]}}